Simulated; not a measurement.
{"material": "amorphous Sn₀.₆Hf₀.₄O₁.₄₅N₀.₃₆ on GaN", "family": "amorphous insulators on GaN and silicon carbide", "design": {"channel": "GaN", "host": "Sn", "guest": "Hf", "share": 0.4, "nitrogen": 0.2}, "what": "one cell of amorphous Sn₀.₆Hf₀.₄O₁.₄₅N₀.₃₆", "formula": "Hf15Sn23N14O55", "method": "Quenched from the melt with the learned potential PET-MAD, which also gave the vibrations, and relaxed with its cell in r²SCAN (our DFT code). The gap with vibrations is from one snapshot, so its difference from the gap at rest is noisy. A gap is at Γ. It passes over one filled level for every 20 anions, and up to as many empty ones that are spread over fewer than ten atoms. The optical permittivity is from r²SCAN in VASP.", "check_against_measurements": {"summary": "Barriers for holes were compared with 18 photoemission values from three groups, mostly of simple oxides on GaN. A change of insulator within one group's values was 0.63 eV off, against 1.03 eV for predicting no change, but among the metal oxides alone it was hardly better than predicting no change. Barriers for electrons failed the same check (1.6 eV off, no better than no change), and oxynitrides, the interface's own dipole and the other properties are unchecked.", "properties": {"barrier for holes": {"bar": "missed, with an error in a change of 0.63 eV, where 0.5 was allowed and predicting no change gives 1.03", "least_change_taken_as_resolved": "0.65 eV"}}, "failed": {"barrier for electrons": "an error in a change of 1.63 eV, against a bar of 0.50 and 1.60 for predicting no change"}}, "caveats": ["By our own rule, a cell is partly crystallised if its cations' strongest Bragg peak is over half a perfect crystal's. Glassy ones have 0.15 to 0.4 of it, and some lie between.", "The hybrid's gaps of these glasses can miss those of real films by about 2 eV either way. Silica's is 9.9 eV against a measured 8.9 (Afanas'ev and Stesmans, 2000), and MgO's barriers on GaN are 2.3 eV for holes and 0.1 for electrons, against a measured 1.2 and 2.8 (Supardan and colleagues, 2019)."], "caution": "Some of these results are doubtful; see the notes after them.", "quench_ps": 14.4, "partly_crystallised": false, "density_g_cm3": 7.192, "optical_permittivity_zz": 4.973, "gap_ev": {"r2scan": 1.782, "hse06": 2.464, "dielectric_dependent_pbe0": 2.835, "dielectric_dependent_pbe0_with_vibrations": 2.855}, "cations": {"Hf": {"anions_around": 6.0, "median_bond_angstrom": 2.111}, "Sn": {"anions_around": 5.174, "median_bond_angstrom": 2.074}}, "largest_force_left_ev_angstrom": 0.049, "structure_from_learned_potential": {"lattice_angstrom": [[11.462, 0.0, 0.0], [0.0, 11.462, 0.0], [0.0, 0.0, 11.462]], "sites_fractional": [["O", 0.2233, 0.0706, 0.7117], ["O", 0.6058, 0.8452, 0.5956], ["O", 0.7793, 0.7775, 0.9604], ["O", 0.2129, 0.939, 0.2409], ["N", 0.6675, 0.97, 0.8321], ["O", 0.3653, 0.1974, 0.2753], ["Hf", 0.4836, 0.9513, 0.5133], ["Hf", 0.1954, 0.6535, 0.9274], ["Sn", 0.9738, 0.9324, 0.0978], ["Hf", 0.0171, 0.1877, 0.9904], ["Hf", 0.1696, 0.9606, 0.5651], ["Hf", 0.9341, 0.7297, 0.369], ["Sn", 0.3903, 0.4149, 0.5895], ["N", 0.0283, 0.4984, 0.3162], ["O", 0.2337, 0.8013, 0.5163], ["O", 0.8671, 0.5098, 0.7707], ["Sn", 0.7766, 0.8194, 0.5867], ["O", 0.3376, 0.5514, 0.9646], ["O", 0.1042, 0.7332, 0.3155], ["Sn", 0.3912, 0.1044, 0.7496], ["O", 0.1454, 0.1611, 0.3077], ["O", 0.0899, 0.6171, 0.7888], ["Sn", 0.2422, 0.0987, 0.1737], ["Hf", 0.2662, 0.3898, 0.0278], ["O", 0.9238, 0.7947, 0.1861], ["O", 0.8251, 0.8681, 0.4187], ["N", 0.0333, 0.6324, 0.5342], ["O", 0.9517, 0.2774, 0.3785], ["N", 0.7829, 0.6587, 0.5062], ["Sn", 0.1494, 0.5857, 0.2227], ["Sn", 0.5409, 0.8004, 0.2709], ["Sn", 0.9126, 0.3837, 0.2441], ["O", 0.3163, 0.0282, 0.4805], ["Sn", 0.1784, 0.686, 0.6443], ["O", 0.581, 0.9562, 0.3647], ["N", 0.7946, 0.5514, 0.0244], ["N", 0.6366, 0.2758, 0.0337], ["O", 0.506, 0.3875, 0.1984], ["Hf", 0.4125, 0.4876, 0.309], ["O", 0.7741, 0.4252, 0.5133], ["O", 0.3237, 0.0195, 0.8975], ["N", 0.0956, 0.1506, 0.5359], ["Sn", 0.2655, 0.8052, 0.3358], ["Sn", 0.8832, 0.5547, 0.6042], ["O", 0.5837, 0.4849, 0.9267], ["O", 0.3998, 0.8113, 0.1713], ["O", 0.177, 0.2387, 0.0618], ["O", 0.3545, 0.2401, 0.5927], ["Hf", 0.7762, 0.7011, 0.1277], ["O", 0.0051, 0.8699, 0.9282], ["O", 0.0475, 0.9384, 0.4463], ["Hf", 0.8366, 0.9078, 0.8501], ["O", 0.2362, 0.8241, 0.9619], ["O", 0.4778, 0.7941, 0.9277], ["Sn", 0.5359, 0.3225, 0.8814], ["N", 0.5006, 0.4704, 0.4627], ["O", 0.2456, 0.5265, 0.587], ["O", 0.4293, 0.9412, 0.6912], ["O", 0.8053, 0.2155, 0.6811], ["N", 0.6101, 0.6172, 0.1646], ["O", 0.8178, 0.1145, 0.4445], ["Hf", 0.1555, 0.9487, 0.8599], ["N", 0.542, 0.188, 0.7743], ["O", 0.4083, 0.0582, 0.1084], ["O", 0.1235, 0.4662, 0.9581], ["O", 0.1743, 0.3439, 0.7502], ["O", 0.1187, 0.6629, 0.0789], ["Sn", 0.6603, 0.4556, 0.0998], ["Sn", 0.0917, 0.1999, 0.7069], ["Sn", 0.6779, 0.5372, 0.4047], ["Sn", 0.4569, 0.5959, 0.8403], ["N", 0.5591, 0.6163, 0.2789], ["O", 0.4267, 0.8118, 0.4065], ["Hf", 0.7438, 0.9989, 0.3241], ["Sn", 0.9973, 0.0968, 0.3846], ["O", 0.2654, 0.4498, 0.1854], ["Hf", 0.7575, 0.6251, 0.8632], ["O", 0.4047, 0.2891, 0.9951], ["Hf", 0.6857, 0.0919, 0.6956], ["O", 0.8342, 0.7514, 0.7447], ["O", 0.6611, 0.1228, 0.213], ["O", 0.8227, 0.6291, 0.2851], ["Hf", 0.0394, 0.4424, 0.8101], ["O", 0.299, 0.6282, 0.3117], ["O", 0.3099, 0.678, 0.7702], ["Sn", 0.2657, 0.1995, 0.4395], ["O", 0.9105, 0.0309, 0.2425], ["N", 0.9125, 0.2691, 0.1126], ["O", 0.9928, 0.3927, 0.5961], ["O", 0.1146, 0.0331, 0.055], ["O", 0.831, 0.9667, 0.6701], ["O", 0.4377, 0.4341, 0.7588], ["O", 0.0447, 0.0868, 0.8335], ["Sn", 0.1125, 0.4697, 0.4771], ["O", 0.7404, 0.4128, 0.2684], ["O", 0.2637, 0.3794, 0.4233], ["O", 0.693, 0.8533, 0.203], ["Sn", 0.56, 0.8425, 0.779], ["Sn", 0.3849, 0.9013, 0.0217], ["Hf", 0.8553, 0.2753, 0.5297], ["N", 0.8705, 0.0473, 0.9944], ["N", 0.6027, 0.6678, 0.7754], ["O", 0.5856, 0.0833, 0.5583], ["Sn", 0.5029, 0.2123, 0.1541], ["O", 0.9737, 0.2898, 0.8558], ["O", 0.1348, 0.8565, 0.71], ["Sn", 0.7699, 0.1664, 0.0792]]}, "structure_after_r2scan": {"lattice_angstrom": [[11.409, -0.208, -0.427], [-0.208, 11.451, 0.11], [-0.427, 0.11, 11.48]], "sites_fractional": [["O", 0.2165, 0.0676, 0.7134], ["O", 0.6007, 0.8586, 0.616], ["O", 0.7924, 0.7739, 0.9711], ["O", 0.2218, 0.9546, 0.2831], ["N", 0.6924, 0.9897, 0.8361], ["O", 0.3507, 0.2121, 0.3084], ["Hf", 0.4954, 0.964, 0.5196], ["Hf", 0.2084, 0.6438, 0.9193], ["Sn", 0.9848, 0.9254, 0.0977], ["Hf", 0.028, 0.1865, 0.9979], ["Hf", 0.1807, 0.954, 0.5678], ["Hf", 0.9538, 0.75, 0.3736], ["Sn", 0.3631, 0.4241, 0.5731], ["N", 0.0203, 0.5144, 0.2954], ["O", 0.2418, 0.7971, 0.5226], ["O", 0.8594, 0.5104, 0.7778], ["Sn", 0.7639, 0.8137, 0.5975], ["O", 0.3605, 0.5557, 0.9614], ["O", 0.1177, 0.7312, 0.3137], ["Sn", 0.3866, 0.1316, 0.7575], ["O", 0.1253, 0.1638, 0.3021], ["O", 0.088, 0.611, 0.781], ["Sn", 0.2458, 0.1068, 0.1943], ["Hf", 0.2992, 0.3813, 0.0193], ["O", 0.9386, 0.7832, 0.1833], ["O", 0.8175, 0.8565, 0.4358], ["N", 0.0078, 0.6422, 0.5273], ["O", 0.9634, 0.3184, 0.3968], ["N", 0.7176, 0.6425, 0.5611], ["Sn", 0.1461, 0.5912, 0.2081], ["Sn", 0.5367, 0.7913, 0.2821], ["Sn", 0.9128, 0.385, 0.226], ["O", 0.3259, 0.0322, 0.4972], ["Sn", 0.1666, 0.6844, 0.6404], ["O", 0.5801, 0.9593, 0.3625], ["N", 0.8031, 0.5453, 0.0421], ["N", 0.6342, 0.2717, 0.0326], ["O", 0.4561, 0.393, 0.1377], ["Hf", 0.3955, 0.4774, 0.2784], ["O", 0.7438, 0.4159, 0.5103], ["O", 0.3266, 0.0349, 0.9029], ["N", 0.0951, 0.1296, 0.528], ["Sn", 0.2776, 0.8028, 0.3431], ["Sn", 0.8648, 0.5574, 0.6084], ["O", 0.6005, 0.4864, 0.9079], ["O", 0.3902, 0.8242, 0.1852], ["O", 0.1968, 0.2377, 0.063], ["O", 0.3447, 0.2476, 0.6034], ["Hf", 0.7805, 0.6941, 0.1422], ["O", 0.0178, 0.8707, 0.9304], ["O", 0.0428, 0.9137, 0.4491], ["Hf", 0.8493, 0.9024, 0.8543], ["O", 0.2554, 0.8227, 0.9519], ["O", 0.5175, 0.8602, 0.9702], ["Sn", 0.5503, 0.321, 0.8689], ["N", 0.4723, 0.4637, 0.4463], ["O", 0.2203, 0.5315, 0.5775], ["O", 0.4397, 0.9695, 0.7001], ["O", 0.8667, 0.2004, 0.6569], ["N", 0.6126, 0.6035, 0.1611], ["O", 0.8272, 0.1211, 0.4099], ["Hf", 0.1636, 0.9504, 0.8585], ["N", 0.5615, 0.1953, 0.7564], ["O", 0.4051, 0.0735, 0.1321], ["O", 0.1564, 0.4584, 0.9359], ["O", 0.1372, 0.3223, 0.732], ["O", 0.1207, 0.6627, 0.0575], ["Sn", 0.6604, 0.4451, 0.0961], ["Sn", 0.0558, 0.1758, 0.6903], ["Sn", 0.64, 0.5411, 0.4292], ["Sn", 0.4593, 0.5939, 0.8249], ["N", 0.5502, 0.6046, 0.2564], ["O", 0.4403, 0.8055, 0.424], ["Hf", 0.7442, 0.979, 0.3137], ["Sn", 0.9979, 0.0759, 0.3805], ["O", 0.244, 0.451, 0.1715], ["Hf", 0.7573, 0.6229, 0.8746], ["O", 0.3808, 0.2863, 0.8979], ["Hf", 0.7102, 0.1036, 0.7007], ["O", 0.8347, 0.7472, 0.7555], ["O", 0.6811, 0.0794, 0.1795], ["O", 0.8174, 0.6476, 0.3142], ["Hf", 0.0318, 0.4304, 0.8037], ["O", 0.3069, 0.6277, 0.2973], ["O", 0.3103, 0.6788, 0.7641], ["Sn", 0.2518, 0.1986, 0.4483], ["O", 0.9139, 0.9947, 0.2451], ["N", 0.9235, 0.2452, 0.1268], ["O", 0.9685, 0.412, 0.5984], ["O", 0.1297, 0.0258, 0.068], ["O", 0.8388, 0.962, 0.6753], ["O", 0.448, 0.4514, 0.7279], ["O", 0.0449, 0.0885, 0.8395], ["Sn", 0.0783, 0.467, 0.4657], ["O", 0.7422, 0.3874, 0.2556], ["O", 0.2276, 0.3748, 0.4344], ["O", 0.6872, 0.834, 0.2102], ["Sn", 0.5592, 0.8717, 0.8053], ["Sn", 0.3867, 0.9242, 0.0362], ["Hf", 0.838, 0.2783, 0.4985], ["N", 0.8854, 0.0435, 0.9943], ["N", 0.5973, 0.699, 0.8103], ["O", 0.6197, 0.0896, 0.5517], ["Sn", 0.5356, 0.1974, 0.21], ["O", 0.9589, 0.2993, 0.885], ["O", 0.1362, 0.8533, 0.7101], ["Sn", 0.7722, 0.1579, 0.0586]]}, "notes_on_the_results": {"known_limit": "Against 12 measured cases on GaN and SiC, ten of this method's conduction edges were within about 0.8 eV, as often high as low. MgO's was about 3 eV too low, and that of an oxide of Al and Ti 1.5 eV too high. So a change in the barrier for electrons between insulators was no better than predicting none. "}, "run_times": ["r²SCAN and HSE06 on the channel's crystal in our DFT code (4 atoms): 11 s on 16 vCPUs (Intel Xeon).", "melt, quench and vibrations of the glass with PET-MAD, 6 runs (107 atoms): 2,401 to 2,571 s each on 4 vCPUs (AMD EPYC).", "r²SCAN relaxation of the glass in our DFT code, 6 runs (107 atoms): 187 to 703 s each on 16 vCPUs (Intel Xeon).", "levels of the glass in our DFT code, once with HSE06 and twice with dielectric-dependent PBE0, 6 runs (107 atoms): 375 to 945 s each on 16 vCPUs (AMD EPYC, Intel Xeon).", "melt and quench of the insulator on the channel with PET-MAD, 10 runs (289 atoms): 753 to 5,205 s each on 16 vCPUs (AMD EPYC, Intel Xeon).", "r²SCAN relaxation of the stack in our DFT code, 10 runs (379 atoms): 431 to 2,331 s each on 16 vCPUs (AMD EPYC, Intel Xeon)."]}